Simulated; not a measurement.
{"formula": "Y2Se3", "space_group": "Fddd", "property": "point defect", "of": {"defect": "interstitial Y"}, "method": {"name": "HSE06 supercell at one k-point, with the atoms held where r²SCAN+rVV10 left them after a search in PBEsol, and corrected for its size", "program": "VASP 6.6.1, with our DFT code for the band gap and the permittivities, and pydefect 0.10.1 for the correction"}, "notes": ["Charges from +3 to +1 were calculated, in a supercell of 60 atoms whose images lie 11.5 Å apart. There, at one mean-value k-point, away from Γ, VASP relaxed eleven defect structures with PBEsol, and then, with r²SCAN+rVV10, the best at each charge that the defect held. A relaxation stops, often at its first step in the second functional, once it is predicted to gain under 4 meV more in the first or 8 meV in the second, and that gain is counted. One that runs out of steps may have up to 50 meV left. The size correction (after Kumagai and Oba) uses a static permittivity of 14.3 to 15.1 by axis.", "Each charge's spin was chosen at a k-point that splits degenerate levels, and in PBEsol unless another came close there, so a higher one may be the true one. Only its likeliest places were calculated, so a lower one may have been missed. Only the nearest neighbours are listed, so longer bonds may be left out.", "The remaining notes are on the crystal's structure and ground state.", "The gap in r²SCAN+rVV10 is typically 20 to 30% too narrow, by our tests."], "caution": "Some of these results are doubtful; see the notes after them.", "values": {"host_band_gap_eV": 2.07, "stable_charges": [3, 2, 1, 0], "further_charges_may_be_stable": true, "transition_levels": [{"charges": "+3/+2", "above_valence_band_eV": null, "below_conduction_band_eV": null}, {"charges": "+2/+1", "above_valence_band_eV": null, "below_conduction_band_eV": null}, {"charges": "+1/0", "above_valence_band_eV": null, "below_conduction_band_eV": null}]}, "structure": {"origin_choice": 2, "cell": {"a": 8.176, "b": 11.46, "c": 24.404}, "sites": [["Y", "16g", 0.125, 0.125, 0.0409], ["Y", "16g", 0.125, 0.125, 0.3779], ["Se", "16e", 0.368, 0.125, 0.125], ["Se", "32h", 0.1178, 0.3729, 0.2063]], "relaxed_in": "r²SCAN+rVV10", "starting_structure": "a calculated one from the Materials Project"}, "ground_state": {"method": "r²SCAN+rVV10", "program": "our DFT code", "energy_above_hull_meV_per_atom": 0, "magnetic_order": "none"}, "notes_on_the_results": {"notes": ["VASP then ran HSE06 on three of the defect's structures and on the perfect cell, with the atoms held. Those are the states that were stable in r²SCAN or might become so, and the hybrid hasn't tested any other charge. The valence-band top is the perfect cell's highest level, moved by r²SCAN's step from its k-point to the true top, and the gap of 2.1 eV is HSE06's by our DFT code.", "A carrier is widely spread in the hybrid. In so small a cell its exchange with itself and the size correction then make its level too deep, so that isn't settled.", "As the Fermi level rises through the gap, the defect's charge goes from +3 to +2, then +1, then 0. (+3/+2) isn't settled, and came out 1.73 eV above the valence-band top and 0.34 eV below the conduction-band bottom. (+2/+1) isn't settled, and came out 1.94 eV above the valence-band top and 0.13 eV below the conduction-band bottom. (+1/0) is shallow: no supercell had that charge, and a hydrogen-like model with a calculated band mass of 0.46 free-electron masses binds it by roughly 0.028 eV. No negative state was found to be stable in the gap.", "Counting from the valence-band top, the study from r²SCAN+rVV10's energies, in the same gap, has (+3/+2) at 1.78 eV; (+2/+1) at 1.97 eV; (+1/0) shallow, about 0.028 eV from the conduction-band bottom by a hydrogen-like model.", "At a charge of +3, it has 6 Se at 2.85 to 2.88 Å. At a charge of +2, with one unpaired electron and 51% of the atoms' spin on five Y, it has 6 Se at 2.85 to 2.90 Å. At a charge of +1, it has 6 Se at 2.84 to 2.91 Å.", "At a charge of +2 and +1 a carrier has a wide orbital, which in so small a cell gains up to 0.08 eV too much by exchange with itself, so it may be bound that much less.", "No run was made at a charge of 0, so a deeper state there isn't ruled out. No run was made at a negative charge, since the search stops where PBEsol shows no level of the defect's own for more electrons, so such a state isn't ruled out.", "In r²SCAN another spin lay about as low at a charge of +1. The hybrid wasn't run with that spin, so such a charge may be more stable than it seems here."], "on_the_method": {"known_error": "This sort of defect wasn't checked systematically, but donors' levels deeper than 0.1 eV were 0.3 eV from measured ones on average, and anion vacancies' 0.5 eV."}}, "run_times": {"this_property": ["Our DFT code, r²SCAN single point (20 atoms, 25 k-points): 19 s on 4 vCPUs (AMD EPYC).", "Our DFT code, r²SCAN single point (20 atoms, 96 k-points): 13 s on 16 vCPUs (AMD EPYC).", "Our DFT code, r²SCAN single point with band energies (20 atoms, 25 k-points, bands at 33 k-points): 14 s on 16 vCPUs (AMD EPYC).", "Our DFT code, r²SCAN single point with band energies (20 atoms, 25 k-points, bands at 8 k-points): 22 s on 4 vCPUs (AMD EPYC).", "Our DFT code, HSE06 single point with band energies (20 atoms, 25 k-points, bands at 1 k-point): 2.8 min on 32 vCPUs (AMD EPYC).", "Our DFT code, r²SCAN single point with band energies (20 atoms, 32 k-points, bands at 4 k-points): 20 s on 4 vCPUs (AMD EPYC).", "Our DFT code, r²SCAN DFPT Γ-point phonons, permittivity and Born charges with their ground state (20 atoms, 32 k-points, further k-points of its own for the field's response): 2.4 min on 16 vCPUs (AMD EPYC).", "pydefect, finite-size charge corrections, 18 runs: 2 to 4 s each on 4 vCPUs (AMD EPYC), summing to 46 s.", "Its runs, timed or not, include those on the perfect crystal, and the semilocal search for the defect's structures."]}}